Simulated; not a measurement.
{"formula": "CuSbSe2", "space_group": "Pnma", "property": "lattice thermal conductivity", "of": {"temperature_K": 600}, "method": {"name": "the phonons' Boltzmann equation with three-phonon, four-phonon and isotope scattering, and wave-like tunnelling between branches, on forces from r²SCAN+rVV10", "program": "The DFT code, phono3py 4.13 and FourPhonon 1.3, with our own scripts for the force constants", "known_error": "In our tests near 300 K, some in PBEsol, crystals that were too anharmonic for this method or had imaginary modes came out at 0.3 to 4 times the measured value."}, "notes": ["The crystal is taken as perfectly ordered, and any mixing of its elements on one kind of site, as in a solid solution, would usually lower the conductivity, and greatly if their masses differ widely.", "An element's sites are numbered in the order in which the structure lists them.", "Wavevectors q are in the reciprocal axes of the conventional cell.", "The values leave out spin–orbit coupling.", "The remaining notes are on the crystal's structure and ground state.", "r²SCAN+rVV10 puts Cu's and Ag's filled d levels too high, so such a compound's gap is typically 0.6 to 1.1 eV too narrow, and can close."], "caution": "Some of these results are doubtful; see the notes after them.", "values": {"conductivity_W_per_m_K": null}, "structure": {"cell": {"a": 6.347, "b": 3.969, "c": 14.923}, "sites": [["Cu", "4c", 0.2462, 0.25, 0.1716], ["Sb", "4c", 0.2749, 0.25, 0.9404], ["Se", "4c", 0.1213, 0.25, 0.3236], ["Se", "4c", 0.3756, 0.25, 0.5972]], "relaxed_in": "r²SCAN+rVV10", "starting_structure": "a calculated one from the Materials Project"}, "ground_state": {"method": "r²SCAN+rVV10", "program": "dft", "energy_above_hull_meV_per_atom": 0, "magnetic_order": "none"}, "notes_on_the_results": {"notes": ["The conductivity isn't settled, since in displacements as large as thermal motion's at 600 K the cubic forces are 32.1% of the harmonic ones, and we trust force constants of the lattice at rest only up to 30%. The fitted force constants give no imaginary phonon.", "Its phonons' widths are on average 10.6% of their frequencies, where we trust this perturbation theory only up to 8%. Much of the heat would pass by tunnelling between modes, which this method overestimates in a crystal of weakly bound layers, chains or molecules. The solution itself came to 0.86 W/(m K), as a mean over directions. That and the figures below may be far off, and count as no values. In our tests, crystals that were too anharmonic mostly came out at 0.4 to 0.9 times their measured conductivities, but CuI at 4 times. The force constants were fitted to the forces in 86 randomly displaced supercells, with Born charges found by perturbation theory with r²SCAN.", "By direction, the solution came to 0.81 W/(m K) along a, 1.20 along b and 0.57 along c. The lowest isn't settled, since much of it is tunnelling between modes, which this method overestimates across weakly bound layers or chains.", "The heat capacity is 1.75 MJ/(m³ K). In displacements as large as classical thermal motion's, the cubic forces are 32% of the harmonic ones. The strongest bonds set that figure, which says little of a loosely held atom. Over all the modes, most of which carry little heat, the phonons' widths are on average 10.6% of their frequencies. Four-phonon collisions make 23% of the scattering of those that carry the heat.", "Half of the heat is carried by phonons below 27 cm⁻¹, and nine tenths below 63, in a spectrum that reaches 222. Half is carried by free paths of over 21 nm, in modes that hold 0.49% of the heat capacity. Half is carried by phonons that are faster than 1.8 km/s, and half by those that live longer than 10 ps. These medians follow whichever modes still carry the heat, so more scattering can raise them.", "By frequency, 30% of the heat is carried below 20 cm⁻¹, and from there, in steps of 10 cm⁻¹, the shares are 25, 19, 10, 4, 4, 2 and 1%, with 5% above 90. By branch, counted from the lowest at each wavevector, the first 6 carry 24, 28, 14, 7, 3 and 2%, and the other 42 together 21%.", "These are the 8 modes with the largest shares of the heat on this mesh of 405 wavevectors, each with its number of equivalent wavevectors, its frequency, speed and lifetime, and their joint share: branch 1 at q = (0, 1/15, 0), ×2, 11 cm⁻¹, 2.0 km/s, 86 ps, 4.3%; branch 2 at q = (1/9, 1/15, 0), ×4, 18 cm⁻¹, 2.2 km/s, 36 ps, 4.0%; branch 3 at q = (0, 1/15, 0), ×2, 21 cm⁻¹, 3.7 km/s, 23 ps, 3.9%; branch 2 at q = (1/9, 1/15, 1/3), ×8, 23 cm⁻¹, 1.9 km/s, 18 ps, 3.1%; branch 3 at q = (1/9, 0, 0), ×2, 23 cm⁻¹, 3.8 km/s, 16 ps, 3.0%; branch 2 at q = (0, 1/15, 1/3), ×4, 18 cm⁻¹, 1.8 km/s, 30 ps, 2.9%; branch 2 at q = (1/9, 0, 1/3), ×4, 19 cm⁻¹, 1.9 km/s, 26 ps, 2.6%; branch 1 at q = (0, 0, 1/3), ×2, 14 cm⁻¹, 1.8 km/s, 41 ps, 2.5%. The modes nearest Γ also stand for the longer waves that the mesh misses, so their shares, and those of the lowest frequencies, depend on the mesh. The four-phonon rates are sampled at random, so the lifetime and share of a mode that is scattered mostly that way can be far off.", "It would be 27% higher without four-phonon scattering, the same with one isotope of each element, and the same by relaxation times, which treat every collision as resisting the flow. Tunnelling between modes gives 20% of it, or 0.17 W/(m K), which is left out of the shares of the heat above. Our own correction for the longest sound waves, which phono3py's mesh samples poorly, gives 13% of the conductivity. In grains of 100 nm, whose walls scatter every phonon, it is 0.69 W/(m K), or 80% as much. Of the heat in those grains, tunnelling aside, half is carried below 32 cm⁻¹ and nine tenths below 71, and the lowest three branches carry 58%. Tunnelling isn't calculated again for the mean values without four-phonon scattering, with one isotope of each element and in grains, but is held at 0.17 W/(m K).", "By the fitted force constants, the lowest optical mode at Γ is 23 cm⁻¹, moving the atoms mostly along b, with 65% of its kinetic energy on Sb and 30% on Se (25% on Se1); and the lowest mode of the waves that double the cell, at q = (0, 0, 1/2), is 19 cm⁻¹, moving the atoms mostly along b, with 51% of its kinetic energy on Sb, 38% on Se (24% on Se1 and 14% on Se2) and 11% on Cu. Under 40 cm⁻¹ the fit can be off by tens of cm⁻¹, and can hide a weak instability.", "At 600 K its phonons are strongly damped. Heat then also shifts their frequencies, which is left out, and can change the value by a third or more.", "A separate calculation of its harmonic spectrum, by frozen waves, found no imaginary mode at its own wavevectors."]}, "run_times": {"this_property": ["Drawing of randomly displaced supercells: 1 s on 4 vCPUs (Intel Xeon).", "r²SCAN+rVV10 single point, 90 runs: from 15 s (48 atoms, 5 k-points) to 66 s (80 atoms, 2×2×2 k-mesh) on 16 vCPUs (AMD EPYC), summing to 53 min.", "r²SCAN DFPT permittivity and Born charges with their ground state (16 atoms, 72 k-points, 200-point k-mesh for the density and further k-points of its own for the field's response): 4.7 min on 16 vCPUs (AMD EPYC).", "phono3py and FourPhonon, phonon Boltzmann transport with three-phonon scattering and randomly sampled four-phonon processes, after a fit of force constants to given forces (16 atoms, 405 three-phonon q-points): 3.8 min on 16 vCPUs (AMD EPYC).", "Together these used 16 vCPU-hours."]}}